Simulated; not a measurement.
{"formula": "LaYCu2GeSi", "space_group": "P3m1", "property": "orbital make-up of the electronic states", "method": {"name": "r²SCAN, with Löwdin's projections of the states", "program": "our DFT code", "known_error": "In our tests on 61 crystals, our DFT code and VASP agreed within 0.05 eV on a centre and 1 point on a share nine times in ten, but another choice of orbitals often changes a share by 10 to 60% of itself, and typically moves a centre by 0.1 eV, or by 0.3 for an early metal's d and 0.7 for a metal's p."}, "notes": ["Our DFT code projects the states on free atoms' orbitals, made orthogonal by Löwdin's method, and our own script averages over energy, so counts and shares are approximate.", "A shell's centre is the mean energy of the middle 80% of its filled states, over all its element's atoms, and its marks are the means around their 10% and 90% points. Its count includes its share of the bonds, so a formally empty shell has one too.", "Energies are from the Fermi level, and states are counted down to −12 eV, or −17 for La 5d, Y 4d, Ge 4s, Ge 4p and Si 3p. A shell may have gaps between its marks, so its centre is a mean and needn't be a level. Weight in a distant band can pull a mark far out, and the centre too.", "Densities of states are of both spins, and are converged to about 5%, except beside narrow peaks and in dips. Those at the Fermi level are averaged over about 0.1 eV, so beside a steep edge they take in its tail.", "The rest of the states lies in shells that aren't named, such as most elements' outer s, or in no orbital, as between the atoms. Most metals' empty p shells aren't projected on, so their neighbours' counts and shares take in part of that weight.", "The d shells of La and Y are wide enough to take in part of the neighbours' states, so their weight in the filled states and at the Fermi level can be too high.", "The f shell of La is empty in the free atom, so its count is mixed in from other states, and its weight in the filled states and at the Fermi level depends much on the projection."], "structure": {"cell": {"a": 4.206, "c": 7.928}, "sites": [["La", "1a", 0, 0, 0], ["Y", "1a", 0, 0, 0.4971], ["Cu", "1b", "1/3", "2/3", 0.2694], ["Cu", "1c", "2/3", "1/3", 0.7252], ["Ge", "1b", "1/3", "2/3", 0.7343], ["Si", "1c", "2/3", "1/3", 0.2626]], "relaxed_in": "r²SCAN", "starting_structure": "a calculated one from the Open Quantum Materials Database"}, "values": {"filled_shells": {"La 5d": {"electrons_per_atom": 2.1, "centre_eV": -2.47, "lower_mark_eV": -7.1, "upper_mark_eV": -0.6}, "La 4f": {"electrons_per_atom": 0.2, "centre_eV": -1.75, "lower_mark_eV": -4.7, "upper_mark_eV": -0.5}, "Y 4d": {"electrons_per_atom": 2.0, "centre_eV": -2.74, "lower_mark_eV": -7.2, "upper_mark_eV": -0.7}, "Cu 3d": {"electrons_per_atom": 9.7, "centre_eV": -3.43, "lower_mark_eV": -4.1, "upper_mark_eV": -2.6}, "Ge 4s": {"electrons_per_atom": 1.4, "centre_eV": -8.76, "lower_mark_eV": -9.5, "upper_mark_eV": -5.1}, "Ge 4p": {"electrons_per_atom": 3.4, "centre_eV": -2.42, "lower_mark_eV": -4.7, "upper_mark_eV": -0.7}, "Si 3p": {"electrons_per_atom": 3.4, "centre_eV": -2.41, "lower_mark_eV": -4.7, "upper_mark_eV": -0.8}}, "states_at_the_fermi_level_per_eV_per_atom": 0.27, "mean_states_per_eV_per_atom_in_ranges_from_the_fermi_level": {"−1.5 to 0 eV": 0.59, "−0.3 to 0 eV": 0.16, "0 to 0.3 eV": 0.46, "0 to 1.5 eV": 0.44}, "shares_at_the_fermi_level_percent": {"La 5d": 46, "Y 4d": 17, "Ge 4p": 9, "Cu 3d": 9, "Si 3p": 8, "La 4f": 2, "the rest": 10}, "states_at_the_fermi_level_per_eV_per_atom_of_its_element": {"La 5d": 0.74, "La 4f": 0.03, "Y 4d": 0.27, "Cu 3d": 0.069, "Ge 4s": 0.003, "Ge 4p": 0.14, "Si 3p": 0.12}}, "ground_state": {"method": "r²SCAN", "program": "our DFT code", "energy_above_hull_meV_per_atom": 7, "magnetic_order": "none"}, "notes_on_the_results": {"notes": ["Within 1.5 eV of the Fermi level the density of states, per eV and atom and averaged over about 0.1 eV, is highest (0.97) at −1.20 eV. It stays above half of that from −2.18 to −0.58 eV, which reaches beyond those 1.5 eV. Within 1.5 eV of the Fermi level it is lowest (0.13) at −0.25 eV."]}, "run_times": {"this_property": ["Our DFT code, r²SCAN single point with density of states (6 atoms, 500 k-points, 2,916-point k-mesh for the density of states): 20 s on 16 vCPUs (AMD EPYC)."]}}